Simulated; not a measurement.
{"formula": "MgSnN2", "space_group": "Pna2_1", "property": "surface energy and band edges", "of": {"face": "(0 0 1)", "terminations": ["2 N, with MgSn at 0.65 Å beneath it as cut", "MgSn, with 2 N at 0.65 Å beneath it as cut"]}, "method": {"name": "r²SCAN on a slab", "program": "dft"}, "notes": ["The cut breaks 4.9 Mg–N (2.11 Å) and 4.9 Sn–N (2.08 Å) bonds per nm², for the two new faces together.", "The slab's two sides differ, so its energy and stress are their means, and any pair of numbers is in the order of the terminations.", "The slab is bare and stoichiometric. A learned potential (PET-OMat) chose its cut.", "The values leave out spin–orbit coupling.", "The remaining notes are on the crystal's structure and ground state.", "The gap in r²SCAN is typically 20 to 30% too narrow, by our tests."], "caution": "Some of these results are doubtful; see the notes after them.", "values": {"mean_surface_energy_J_per_m2": null, "ionisation_energy_eV": null, "electron_affinity_eV": null}, "structure": {"cell": {"a": 5.913, "b": 6.878, "c": 5.477}, "sites": [["Mg", "4a", 0.0831, 0.1246, 0], ["Sn", "4a", 0.0834, 0.6257, 0.0029], ["N", "4a", 0.0788, 0.6221, 0.382], ["N", "4a", 0.0852, 0.1276, 0.3843]], "relaxed_in": "r²SCAN", "starting_structure": "a calculated one from the Materials Project", "slab": {"atoms": 48, "thickness_A": 16.4, "surface_cell": {"a": 5.91, "b": 6.88, "gamma": 90.0}}}, "ground_state": {"method": "r²SCAN", "program": "dft", "energy_above_hull_meV_per_atom": 0, "magnetic_order": "none"}, "notes_on_the_results": {"notes": ["As cut, the slab has an electric field inside, from a polar cut or from charge that passes between its sides, and it wasn't relaxed. Another termination of this face needn't have one. Such a field tilts a slab's levels, and makes its energy depend on its thickness. So its figures are unreliable, and none is given as a value."], "on_the_method": {"known_error": "None applies, since it gives no value."}}, "run_times": {"this_property": ["The learned potential PET-OMat, first guess at the structure, which DFT may not use (16 atoms): 10 s on 4 vCPUs (AMD EPYC).", "The learned potential PET-OMat, screening and relaxations of candidate slabs, 5 runs (at most 128 atoms): from 33 s (1 face) to 7.1 min (13 faces) on 16 vCPUs (AMD EPYC), summing to 12 min.", "r²SCAN relaxation in a fixed cell, 6 runs (cell with vacuum): from 12 s (32 atoms, 9 k-points, 4 steps) to 42 s (48 atoms, 20 k-points, 4 steps) on 16 vCPUs (AMD EPYC), summing to 2.1 min.", "r²SCAN single point, 10 runs: from 18 s (48 atoms, 12 k-points, cell with vacuum) to 4.3 min (80 atoms, 60 k-points, cell with vacuum) on 16 vCPUs (AMD EPYC), summing to 9.9 min.", "r²SCAN single point, 9 runs: from 11 s (16 atoms, 72 k-points) to 49 s (32 atoms, 16 k-points, cell with vacuum) on 4 vCPUs (AMD EPYC), summing to 3.8 min.", "r²SCAN single point with band energies, 3 runs (48 atoms, cell with vacuum): from 45 s (16 k-points, bands at 28 k-points) to 73 s (30 k-points, bands at 29 k-points) on 16 vCPUs (AMD EPYC), summing to 3.0 min.", "r²SCAN single point with band energies, 2 runs (16 atoms, bands at 1 k-point): 10 s (36 k-points) and 12 s (54 k-points) on 4 vCPUs (AMD EPYC).", "HSE06 single point (16 atoms, 54 k-points): 24 s on 16 vCPUs (AMD EPYC).", "HSE06 single point, 3 runs (32 atoms, 9 k-points, cell with vacuum): 3.4 to 4.7 min each on 16 vCPUs (AMD EPYC), summing to 12 min.", "Together these used 11 vCPU-hours.", "These runs were for 5 cuts of its faces together."]}}